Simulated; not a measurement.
{"formula": "BaPr2Sc2O7", "space_group": "P4_2/mnm", "property": "point defect", "of": {"defect": "Mg on Sc's site"}, "method": {"name": "HSE06 supercell at one k-point, with the atoms held where r²SCAN left them after a search in PBEsol, and corrected for its size", "program": "VASP 6.6.1, with our DFT code for the band gap and the permittivities, and pydefect 0.10.1 for the correction"}, "notes": ["Charges from +1 to −1 were calculated, in a supercell of 192 atoms whose images lie 11.6 Å apart. There, at one mean-value k-point, away from Γ, VASP relaxed nine defect structures with PBEsol, and then, with r²SCAN, the best at each charge that the defect held. A relaxation stops, often at its first step in the second functional, once it is predicted to gain under 4 meV more in the first or 8 meV in the second, and that gain is counted. One that runs out of steps may have up to 50 meV left. The size correction (after Kumagai and Oba) uses a static permittivity of 21.", "A real Pr ion may take a hole itself, and turn tetravalent, so a state or level that has holes on other atoms may not be real.", "This Mg has no valence electron left to give once the defect's charge is −1, so at +1 the further holes are on the host's atoms. Only the nearest neighbours are listed, so longer bonds may be left out.", "The remaining notes are on the crystal's structure and ground state.", "Pr is calculated as trivalent, with its 4f electrons held in the core, so their moment and levels are left out. Its PAW file is pslibrary's, regenerated with an added f projector that was set by agreement with VASP.", "Pr's filled 4f level can really lie above the anions' bands, and narrow the gap greatly.", "The gap in r²SCAN is usually too narrow, unless a real 4f level lies inside it."], "caution": "Some of these results are doubtful; see the notes after them.", "values": {"host_band_gap_eV": 5.18, "stable_charges": [1, 0, -1], "transition_levels": [{"charges": "+1/0", "above_valence_band_eV": 0.35, "below_conduction_band_eV": 4.83}, {"charges": "0/-1", "above_valence_band_eV": 0.56, "below_conduction_band_eV": 4.62}]}, "structure": {"cell": {"a": 5.812, "c": 20.51}, "sites": [["Ba", "4f", 0.2408, 0.2408, 0], ["Pr", "8j", 0.2278, 0.2278, 0.1836], ["Sc", "8j", 0.2436, 0.2436, 0.3996], ["O", "4e", 0, 0, 0.0939], ["O", "4e", 0, 0, 0.3736], ["O", "4g", 0.283, 0.717, 0], ["O", "8h", 0, 0.5, 0.1116], ["O", "8j", 0.3087, 0.3087, 0.2918]], "relaxed_in": "r²SCAN", "starting_structure": "a calculated one from the Materials Project"}, "ground_state": {"method": "r²SCAN", "program": "our DFT code", "energy_above_hull_meV_per_atom": 0, "magnetic_order_without_4f_moments": "none"}, "notes_on_the_results": {"notes": ["VASP then ran HSE06 on four of the defect's structures and on the perfect cell, with the atoms held. Those are the states that were stable in r²SCAN or might become so, and the hybrid hasn't tested any other charge. The valence-band top is the perfect cell's highest level, moved by r²SCAN's step from its k-point to the true top, and the gap of 5.2 eV is HSE06's by our DFT code. The 4f electrons of Pr are held in the core, so any band edge, level or trapping that they would bring is left out.", "As the Fermi level rises through the gap, the defect's charge goes from +1 to 0, then −1. (+1/0) lies 0.35 eV above the valence-band top and 4.83 eV below the conduction-band bottom. (0/−1) lies 0.56 eV above the valence-band top and 4.62 eV below the conduction-band bottom.", "Counting from the valence-band top, the study from r²SCAN's energies, in the same gap, has (0/−1) at 0.85 eV.", "At a charge of −1, it has 6 O at 2.05 to 2.30 Å, where Sc had 6 O at 2.07 to 2.27 Å. At a charge of 0, with one unpaired electron and 56% of the atoms' spin on one O, it has 6 O at 2.02 to 2.23 Å, where Sc had 6 O at 2.07 to 2.27 Å. At a charge of +1, it has 6 O at 1.95 to 2.42 Å, where Sc had 6 O at 2.07 to 2.27 Å, and lies 0.3 Å off the site, and 2 O atoms have moved 0.6 to 0.8 Å off their sites, and two O have formed a bond of 1.55 Å.", "At a charge of +1, HSE06 leaves a force of 0.9 eV/Å, net of any in the perfect cell, on an atom, so that state might gain up to some tenths of an eV by relaxing.", "The charge 0 is stable by only 0.11 eV, which is within this method's error, so it may not be stable at all. In the study in r²SCAN, the last hole at a charge of +1 is bound hardly more deeply, if at all, than one that traps itself in the perfect crystal, which gains 0.47 eV with its self-interaction avoided. So it may belong or pass to the host, and that charge may not be stable. HSE06 often makes so wide a gap too narrow, by a few tenths of an eV or, in the widest, by over 2 eV, so levels may lie further from one edge or both than is given, and one just inside the true gap may be missed."], "on_the_method": {"known_error": "Only two deep acceptors' levels were checked, which were 0.06 and 0.13 eV deeper than measured."}}, "run_times": {"this_property": ["Our DFT code, r²SCAN single point (48 atoms, 16 k-points): 26 s on 4 vCPUs (AMD EPYC).", "Our DFT code, HSE06 single point with band energies (48 atoms, 16 k-points, bands at 1 k-point): 3.0 min on 32 vCPUs (Intel Xeon).", "Our DFT code, r²SCAN single point with band energies (48 atoms, 36 k-points, bands at 4 k-points): 16 s on 16 vCPUs (AMD EPYC).", "Our DFT code, r²SCAN DFPT Γ-point phonons, permittivity and Born charges with their ground state (48 atoms, 16 k-points, 16-point k-mesh for the field's response in a reduced basis): 40 min on 16 vCPUs (AMD EPYC).", "pydefect, finite-size charge corrections, 19 runs: 2 to 11 s each on 4 vCPUs, summing to 87 s.", "Its runs, timed or not, include those on the perfect crystal, and the semilocal search for the defect's structures."]}}